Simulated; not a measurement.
{"material": "amorphous SiO₂/largely crystalline HfO₂ with an oxide layer of 50% Sm and 50% Te", "family": "dipole layers between amorphous silica and largely crystalline hafnia", "design": {"dopant": "Sm", "codopant": "Te", "share": 50}, "added_cations_1e14_per_cm2": {"Sm": 3.63, "Te": 3.63}, "method": "Learned potentials made this structure. NEP89 quenched the two films, and PET-MAD relaxed them, and then, with every mass set to 25 u, melted the middle of the stack at 5000 K, held it at 3200 K for 4.5 ps, cooled it to 1400 K in 9 ps and then to 100 K, and relaxed it. r²SCAN in our DFT code at 500 eV (PAW, Γ point, dipole correction) then relaxed it for up to 12 steps, towards 0.12 eV/Å. Atoms tagged 0 stayed where the potentials put them, and those tagged 2 moved as one body. The undoped stacks' and crystalline oxides' values were calculated beforehand in our DFT code, with the same PAW files. A threshold shift is the vacuum step of a blank, which is the same stack with a layer of HfO₂, less this stack's. The learned potential is poor for open 4f shells, so it melted Y in place of Sm, and only the DFT relaxation tells the two apart. There Sm is trivalent, with its 4f electrons held in the core, so their levels are left out of the gap.", "check_against_measurements": "This method missed its check: for six elements, differences between mean shifts were 0.32 V off, where 0.25 was allowed and predicting no change gives 0.44. That supports a large change's direction, and not its size. The other quantities are unchecked. No measured shift was compared for Sm. No measured shift was compared for Te.", "limits": "There is no silicon channel, gate metal or fixed charge, and the layer was put at the interface by hand. The potentials have no explicit long-range electrostatics. PET-MAD's energies favour large dipoles more than r²SCAN's do, so it probably exaggerates differences between layers. The slab's free faces can set its gap. The melt's height is fixed by an assumed volume for each oxide, which the added thickness mostly repeats.", "note": "This is one small glass. Its step scatters from glass to glass by 0.6 to 1.2 V, depending on the layer, so only the mean of many is a prediction. A state's shares are as our DFT code divides it among the atoms, and another division would give other shares.", "caution": "Some of these results are doubtful; see the notes after them.", "zero_of_the_shifts": "The blank only adds HfO₂ to HfO₂, which should shift nothing, yet its vacuum step lies 0.26 ± 0.05 V from that of the stack with no layer, for an unknown cause. So the zero of these shifts is unsure by about that much, and those from the blank were mostly more negative than the measured ones.", "threshold_shift_of_all_cells_V": {"mean": -0.492, "standard_error": 0.078, "cells": 128, "mean_from_the_stack_with_no_layer": -0.228}, "r2SCAN": {"vacuum_step_hafnia_less_silica_eV": -0.432, "slab_gap_eV": 2.172, "highest_filled_state_shares": {"O": 0.92, "Si": 0.08, "Hf": 0.0, "Sm": 0.0, "Te": 0.0}, "lowest_empty_state_shares": {"O": 0.43, "Si": 0.03, "Hf": 0.0, "Sm": 0.0, "Te": 0.54}, "threshold_shift_V": -1.186, "largest_force_left_eV_per_angstrom": 0.107, "dopants": {"Sm": {"effective_coordination_number": 4.76, "oxygen_bond_angstrom": 2.275, "share_of_its_oxygens_on_Si": 0.37, "share_of_its_oxygens_on_Hf": 0.74}, "Te": {"effective_coordination_number": 3.17, "oxygen_bond_angstrom": 1.92, "share_of_its_oxygens_on_Si": 0.54, "share_of_its_oxygens_on_Hf": 0.38}}, "Si_O_Si_bridges": 39, "oxygens_on_one_Si": 19, "O_O_bonds": 0}, "structure_from_the_learned_potentials": {"cell_angstrom": [10.5, 10.5, 30.0], "elements": "O O O O O O Si Si O Si Si O Si Si O O O Si O O O O O Si O Si O O O O O O Si O O Si Si Si O Si O O O O Si O O O Si O O Si Si Si O Si O O O Si O Si O O O Si O O O Si O O O Hf O Hf O O Hf O O O O O Hf Hf O O O O O O Hf O Hf O O O O Hf O O O O O O Hf Hf Hf Hf O O Hf O O O Hf Hf O O O Hf O O O Hf Hf Hf O Hf O O O Hf Hf O O Hf O O O O O Hf Sm O O O Te O Te O Te O Te O O O O O O Sm Sm Sm O O", "tags": "0100101101011100000011111000011001011101100101010000111000100011111111112112211222121222121121121111222111121211222221222121222221211211121121111111111111111111111111", "positions_angstrom": [[6.141, 8.973, 7.496], [8.735, 2.015, 13.382], [9.391, 1.949, 9.256], [10.166, 5.298, 6.45], [0.801, 7.801, 10.166], [6.963, 2.756, 8.608], [8.332, 3.195, 9.36], [4.971, 6.71, 16.701], [1.742, 6.793, 5.678], [4.99, 8.785, 10.481], [8.683, 5.002, 7.056], [9.058, 0.788, 11.291], [9.209, 2.371, 11.846], [4.355, 0.447, 12.656], [5.403, 3.307, 6.65], [3.148, 7.397, 7.854], [1.824, 9.548, 8.179], [3.17, 6.574, 6.45], [3.683, 3.306, 8.628], [4.172, 9.455, 9.245], [6.606, 8.826, 10.616], [0.787, 9.624, 12.132], [0.388, 7.12, 12.753], [2.488, 2.578, 9.44], [4.764, 7.162, 10.522], [0.199, 6.823, 6.2], [8.494, 9.266, 6.772], [4.538, 7.1, 5.721], [6.724, 8.22, 5.2], [1.165, 3.61, 9.321], [4.258, 3.924, 13.429], [7.877, 6.436, 6.834], [0.592, 8.653, 8.766], [2.329, 1.084, 9.589], [10.077, 9.801, 9.249], [9.056, 0.426, 9.688], [0.135, 8.24, 11.6], [6.379, 4.247, 16.334], [7.638, 0.006, 9.01], [7.505, 8.399, 11.904], [5.205, 0.392, 14.005], [3.407, 5.007, 6.701], [8.854, 4.558, 8.629], [2.791, 0.544, 13.061], [5.357, 8.448, 6.139], [8.14, 3.316, 10.988], [4.016, 9.436, 6.481], [4.769, 1.832, 11.828], [8.147, 7.855, 5.99], [7.968, 3.675, 6.37], [6.979, 1.038, 6.662], [7.304, 10.127, 7.483], [4.24, 3.349, 11.936], [4.504, 5.675, 9.986], [4.869, 3.634, 16.208], [4.506, 4.257, 7.617], [0.11, 7.644, 7.602], [5.345, 5.358, 8.53], [7.339, 9.585, 13.039], [3.329, 9.028, 7.929], [9.567, 7.525, 5.222], [6.842, 2.643, 6.998], [0.111, 3.178, 11.844], [5.076, 7.262, 18.524], [4.472, 9.594, 11.777], [1.624, 10.022, 13.484], [5.081, 4.552, 11.13], [2.888, 5.541, 10.03], [7.131, 6.984, 12.521], [1.325, 7.116, 14.125], [9.05, 8.406, 11.386], [0.692, 0.304, 14.541], [10.334, 3.622, 24.798], [0.442, 7.208, 17.539], [10.353, 8.019, 20.998], [10.333, 10.312, 23.272], [5.083, 9.194, 22.985], [1.265, 0.435, 18.942], [4.983, 6.461, 20.61], [5.082, 6.472, 22.786], [5.084, 3.942, 22.976], [6.831, 3.623, 24.795], [3.23, 5.241, 21.011], [8.583, 9.197, 22.98], [5.038, 0.863, 20.623], [6.833, 5.061, 23.266], [10.335, 6.428, 24.738], [10.331, 1.179, 24.749], [6.315, 5.77, 16.964], [1.582, 9.192, 22.981], [3.658, 2.165, 19.851], [1.876, 3.646, 16.12], [1.582, 7.72, 24.369], [3.268, 0.06, 21.234], [3.454, 4.739, 15.235], [8.584, 3.947, 22.984], [10.334, 0.323, 21.084], [1.522, 8.143, 19.01], [5.249, 8.305, 16.34], [5.008, 10.252, 15.865], [5.091, 1.221, 22.788], [8.583, 6.474, 22.783], [3.33, 8.868, 24.8], [6.832, 7.769, 20.317], [3.503, 7.735, 20.845], [6.878, 10.465, 21.222], [6.965, 4.046, 19.494], [1.583, 2.473, 24.374], [8.686, 6.803, 20.646], [5.082, 7.721, 24.372], [5.147, 4.798, 19.318], [8.641, 0.02, 19.032], [10.335, 5.059, 23.266], [3.334, 6.425, 24.742], [1.587, 6.469, 22.784], [10.331, 8.869, 24.796], [3.333, 10.306, 23.271], [10.419, 9.413, 19.387], [6.832, 6.429, 24.74], [6.833, 8.87, 24.798], [8.584, 1.227, 22.788], [1.83, 1.34, 20.58], [1.585, 3.94, 22.98], [10.115, 2.285, 16.652], [3.334, 3.62, 24.797], [3.334, 5.058, 23.267], [8.582, 7.724, 24.368], [5.084, 2.475, 24.37], [3.336, 1.178, 24.741], [8.406, 1.168, 20.69], [1.579, 1.22, 22.791], [6.57, 2.27, 20.315], [1.372, 5.688, 18.957], [6.833, 10.312, 23.273], [10.267, 4.336, 19.34], [9.369, 7.605, 18.74], [8.14, 0.267, 15.436], [8.583, 2.474, 24.375], [10.165, 4.983, 17.264], [7.165, 3.393, 17.497], [6.837, 1.18, 24.749], [10.283, 5.341, 21.096], [1.26, 3.126, 19.836], [1.738, 6.918, 20.667], [3.135, 4.161, 18.976], [4.9, 6.186, 14.96], [3.24, 0.218, 16.309], [3.504, 5.939, 16.957], [6.36, 8.701, 18.618], [7.178, 4.266, 14.933], [8.881, 0.049, 13.776], [0.134, 9.219, 17.229], [0.017, 3.898, 15.76], [8.927, 2.781, 19.542], [1.297, 4.64, 10.903], [2.118, 8.568, 14.095], [2.214, 5.78, 13.982], [0.506, 6.97, 15.51], [8.469, 5.352, 19.253], [5.085, 9.836, 19.343], [2.732, 3.252, 11.212], [6.163, 5.371, 13.405], [1.238, 0.494, 16.688], [8.069, 1.358, 17.315], [6.854, 5.313, 21.188], [6.14, 0.538, 17.206]]}, "structure_after_r2SCAN": {"cell_angstrom": [10.5, 10.5, 30.0], "elements": "O O O O O O Si Si O Si Si O Si Si O O O Si O O O O O Si O Si O O O O O O Si O O Si Si Si O Si O O O O Si O O O Si O O Si Si Si O Si O O O Si O Si O O O Si O O O Si O O O Hf O Hf O O Hf O O O O O Hf Hf O O O O O O Hf O Hf O O O O Hf O O O O O O Hf Hf Hf Hf O O Hf O O O Hf Hf O O O Hf O O O Hf Hf Hf O Hf O O O Hf Hf O O Hf O O O O O Hf Sm O O O Te O Te O Te O Te O O O O O O Sm Sm Sm O O", "tags": "0100101101011100000011111000011001011101100101010000111000100011111111112112211222121222121121121111222111121211222221222121222221211211121121111111111111111111111111", "positions_angstrom": [[6.141, 8.973, 7.496], [8.752, 1.976, 13.373], [9.391, 1.949, 9.256], [10.166, 5.298, 6.45], [0.806, 7.784, 10.147], [6.963, 2.756, 8.608], [8.336, 3.192, 9.364], [4.972, 6.834, 16.669], [1.742, 6.793, 5.678], [5.009, 8.782, 10.47], [8.683, 5.002, 7.056], [9.093, 0.784, 11.281], [9.24, 2.358, 11.853], [4.405, 0.482, 12.613], [5.403, 3.307, 6.65], [3.148, 7.397, 7.854], [1.824, 9.548, 8.179], [3.17, 6.574, 6.45], [3.683, 3.306, 8.628], [4.172, 9.455, 9.245], [6.625, 8.797, 10.546], [0.836, 9.638, 12.057], [0.346, 7.166, 12.757], [2.475, 2.592, 9.436], [4.759, 7.166, 10.528], [0.199, 6.823, 6.2], [8.494, 9.266, 6.772], [4.538, 7.1, 5.721], [6.724, 8.22, 5.2], [1.169, 3.649, 9.327], [4.24, 3.918, 13.405], [7.877, 6.436, 6.834], [0.592, 8.653, 8.766], [2.303, 1.1, 9.579], [10.077, 9.801, 9.249], [9.062, 0.425, 9.687], [0.145, 8.263, 11.575], [6.364, 4.342, 16.395], [7.638, 0.006, 9.01], [7.529, 8.434, 11.85], [5.266, 0.508, 13.948], [3.407, 5.007, 6.701], [8.854, 4.558, 8.629], [2.836, 0.557, 13.002], [5.357, 8.448, 6.139], [8.166, 3.312, 10.995], [4.016, 9.436, 6.481], [4.794, 1.852, 11.751], [8.147, 7.855, 5.99], [7.968, 3.675, 6.37], [6.979, 1.038, 6.662], [7.304, 10.127, 7.483], [4.246, 3.351, 11.912], [4.506, 5.681, 9.988], [4.846, 3.756, 16.208], [4.506, 4.257, 7.617], [0.11, 7.644, 7.602], [5.345, 5.358, 8.53], [7.339, 9.645, 12.944], [3.329, 9.028, 7.929], [9.567, 7.525, 5.222], [6.842, 2.643, 6.998], [0.131, 3.183, 11.85], [5.018, 7.408, 18.485], [4.542, 9.604, 11.775], [1.664, 10.036, 13.414], [5.084, 4.54, 11.094], [2.889, 5.547, 10.044], [7.213, 7.018, 12.485], [1.342, 7.149, 14.085], [9.07, 8.451, 11.328], [0.706, 0.306, 14.451], [10.234, 3.774, 24.809], [0.33, 7.312, 17.543], [10.267, 8.142, 21.017], [10.232, 10.464, 23.284], [4.982, 9.346, 22.996], [1.185, 0.521, 18.971], [4.87, 6.582, 20.621], [4.982, 6.624, 22.797], [4.983, 4.094, 22.987], [6.73, 3.775, 24.807], [3.132, 5.383, 20.995], [8.482, 9.35, 22.991], [4.94, 0.986, 20.63], [6.732, 5.213, 23.277], [10.235, 6.58, 24.749], [10.23, 1.331, 24.761], [6.297, 5.885, 16.957], [1.481, 9.344, 22.992], [3.572, 2.256, 19.815], [1.867, 3.885, 16.208], [1.481, 7.872, 24.381], [3.181, 0.194, 21.244], [3.465, 4.85, 15.184], [8.483, 4.099, 22.995], [10.246, 0.442, 21.102], [1.414, 8.243, 18.996], [5.272, 8.395, 16.253], [5.045, 10.337, 15.8], [4.99, 1.373, 22.8], [8.482, 6.627, 22.794], [3.229, 9.02, 24.811], [6.743, 7.908, 20.332], [3.399, 7.867, 20.812], [6.779, 10.584, 21.232], [6.873, 4.16, 19.568], [1.482, 2.625, 24.386], [8.601, 6.92, 20.66], [4.982, 7.874, 24.384], [5.082, 4.945, 19.32], [8.547, 0.104, 19.073], [10.234, 5.211, 23.278], [3.233, 6.578, 24.753], [1.487, 6.622, 22.795], [10.23, 9.022, 24.808], [3.232, 10.459, 23.283], [10.329, 9.52, 19.413], [6.731, 6.581, 24.752], [6.732, 9.023, 24.81], [8.483, 1.379, 22.8], [1.736, 1.467, 20.591], [1.484, 4.092, 22.991], [10.132, 2.441, 16.523], [3.233, 3.772, 24.808], [3.233, 5.21, 23.278], [8.481, 7.877, 24.379], [4.984, 2.627, 24.382], [3.235, 1.33, 24.752], [8.31, 1.278, 20.717], [1.478, 1.372, 22.803], [6.483, 2.405, 20.416], [1.246, 5.808, 18.932], [6.732, 10.465, 23.285], [10.173, 4.451, 19.362], [9.267, 7.714, 18.768], [8.121, 0.221, 15.401], [8.483, 2.626, 24.386], [10.027, 5.092, 17.253], [7.065, 3.497, 17.597], [6.737, 1.332, 24.76], [10.204, 5.465, 21.108], [1.163, 3.229, 19.815], [1.649, 7.02, 20.672], [3.057, 4.256, 18.8], [4.933, 6.237, 14.898], [3.265, 0.276, 16.21], [3.495, 6.088, 16.874], [6.305, 8.82, 18.654], [7.262, 4.281, 15.051], [8.888, 0.015, 13.766], [0.011, 9.309, 17.216], [0.02, 4.098, 15.748], [8.843, 2.88, 19.559], [1.315, 4.644, 10.922], [2.162, 8.579, 14.016], [2.208, 5.802, 13.872], [0.58, 6.999, 15.504], [8.382, 5.455, 19.288], [5.03, 9.976, 19.317], [2.73, 3.253, 11.201], [6.281, 5.328, 13.377], [1.229, 0.587, 16.668], [8.078, 1.465, 17.296], [6.755, 5.466, 21.206], [6.084, 0.686, 17.159]]}, "notes_on_the_results": {"known_limit": "Where our DFT code holds a lanthanide's 4f shell in the core, it uses pslibrary's PAW files with an added f projector. That projector was set by agreement with VASP, so a repeat in VASP isn't wholly independent. "}, "run_times": ["melt and quench of 2 cells with the learned potential PET-MAD, 64 runs (166 atoms): 2,149 to 7,914 s each on 4 vCPUs (AMD EPYC, Intel Xeon).", "r²SCAN relaxation in our DFT code, 128 runs (166 atoms): 129 to 959 s each on 16 vCPUs (AMD EPYC, Intel Xeon).", "HSE06 single point in our DFT code, 4 runs (166 atoms): 522 to 1,186 s each on 16 vCPUs (AMD EPYC, Intel Xeon)."]}